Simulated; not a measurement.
{"material": "amorphous SiO₂/largely crystalline HfO₂ with an oxide layer of 75% Lu and 25% V", "family": "dipole layers between amorphous silica and largely crystalline hafnia", "design": {"dopant": "Lu", "codopant": "V", "share": 25}, "added_cations_1e14_per_cm2": {"Lu": 5.44, "V": 1.81}, "method": "Learned potentials made this structure. NEP89 quenched the two films, and PET-MAD relaxed them, and then, with every mass set to 25 u, melted the middle of the stack at 5000 K, held it at 3200 K for 4.5 ps, cooled it to 1400 K in 9 ps and then to 100 K, and relaxed it. r²SCAN at 500 eV (PAW, Γ point, dipole correction) then relaxed it for up to 12 steps, towards 0.12 eV/Å. Atoms tagged 0 stayed where the potentials put them, and those tagged 2 moved as one body. The undoped stacks' and crystalline oxides' values were calculated beforehand in the DFT code, with the same PAW files. A threshold shift is the vacuum step of a blank, which is the same stack with a layer of HfO₂, less this stack's.", "check_against_measurements": "This method missed its check: for six elements, differences between mean shifts were 0.32 V off, where 0.25 was allowed and predicting no change gives 0.44. That supports a large change's direction, and not its size. The other quantities are unchecked. No measured shift was compared for Lu. No measured shift was compared for V.", "limits": "There is no silicon channel, gate metal or fixed charge, and the layer was put at the interface by hand. The potentials have no explicit long-range electrostatics. PET-MAD's energies favour large dipoles more than r²SCAN's do, so it probably exaggerates differences between layers. The slab's free faces can set its gap. The melt's height is fixed by an assumed volume for each oxide, which the added thickness mostly repeats.", "note": "This is one small glass. Its step scatters from glass to glass by 0.6 to 1.2 V, depending on the layer, so only the mean of many is a prediction. A state's shares are as the DFT code divides it among the atoms, and another division would give other shares.", "zero_of_the_shifts": "The blank only adds HfO₂ to HfO₂, which should shift nothing, yet its vacuum step lies 0.26 ± 0.05 V from that of the stack with no layer, for an unknown cause. So the zero of these shifts is unsure by about that much, and those from the blank were mostly more negative than the measured ones. This layer's mean shift is negative from the blank and positive from the stack with no layer, so the calculation doesn't show which way it moves a threshold.", "threshold_shift_of_all_cells_V": {"mean": -0.107, "standard_error": 0.081, "cells": 127, "mean_from_the_stack_with_no_layer": 0.166}, "r2SCAN": {"vacuum_step_hafnia_less_silica_eV": -1.328, "slab_gap_eV": 2.607, "highest_filled_state_shares": {"Si": 0.0, "O": 0.9, "Hf": 0.01, "Lu": 0.09, "V": 0.0}, "lowest_empty_state_shares": {"Si": 0.01, "O": 0.27, "Hf": 0.02, "Lu": 0.01, "V": 0.69}, "threshold_shift_V": -0.277, "largest_force_left_eV_per_angstrom": 0.044, "dopants": {"Lu": {"effective_coordination_number": 5.15, "oxygen_bond_angstrom": 2.202, "share_of_its_oxygens_on_Si": 0.43, "share_of_its_oxygens_on_Hf": 0.57}, "V": {"effective_coordination_number": 4.0, "oxygen_bond_angstrom": 1.732, "share_of_its_oxygens_on_Si": 0.38, "share_of_its_oxygens_on_Hf": 0.38}}, "Si_O_Si_bridges": 41, "oxygens_on_one_Si": 14, "O_O_bonds": 0}, "structure_from_the_learned_potentials": {"cell_angstrom": [10.5, 10.5, 30.0], "elements": "Si Si O O Si O O Si O Si Si Si O O O O Si Si O O O O Si O O O O O Si O Si O O O O O Si O Si O Si O O O O O O O O O Si O Si Si Si Si O Si O O O O O Si Si O O O O O O Si O Hf O Hf O O O O O O O O O Hf O Hf Hf O O O O O O Hf Hf O Hf Hf O O O O O O Hf Hf O Hf Hf Hf O O Hf O Hf O O Hf O Hf O O Hf Hf O Hf O O O O O O Hf O O O O Hf O Hf O O O Lu Lu O O Lu Lu V O V O O Lu O O O O O O O Lu O", "tags": "0110000100011010001011010101101001010110101110000001011100011110110101012221211111212112122112121111211222211121222122222222121122211122112211111111111111111111111111", "positions_angstrom": [[4.136, 7.156, 6.653], [7.436, 10.2, 12.462], [8.34, 9.607, 11.231], [8.192, 3.64, 8.971], [0.783, 10.255, 6.305], [3.46, 0.611, 9.337], [5.888, 6.121, 8.871], [3.688, 6.664, 11.8], [10.328, 5.417, 8.25], [1.398, 2.364, 6.798], [1.23, 7.497, 6.224], [6.204, 2.32, 12.071], [1.061, 5.666, 13.078], [1.045, 3.868, 6.374], [2.607, 2.843, 10.361], [9.166, 0.664, 9.17], [3.33, 0.616, 7.729], [4.938, 7.411, 9.268], [5.062, 3.004, 11.13], [4.761, 0.127, 7.19], [8.561, 0.651, 13.271], [2.95, 2.742, 13.942], [5.347, 4.935, 7.849], [0.944, 1.004, 13.796], [4.253, 4.158, 8.759], [4.15, 6.518, 13.338], [7.31, 9.97, 7.406], [0.95, 6.209, 10.349], [8.962, 8.14, 10.981], [4.71, 5.647, 6.534], [8.655, 3.565, 10.525], [0.608, 2.029, 8.179], [0.932, 1.259, 5.669], [1.049, 0.677, 10.369], [3.703, 7.352, 8.212], [3.527, 5.144, 11.211], [5.804, 9.42, 7.474], [6.094, 2.703, 13.652], [8.038, 5.909, 12.38], [8.168, 1.87, 7.024], [10.453, 1.539, 9.569], [9.794, 10.191, 6.901], [2.045, 7.379, 18.256], [6.254, 0.698, 11.955], [2.362, 7.573, 11.875], [0.265, 6.257, 5.781], [1.03, 7.616, 7.853], [5.348, 8.243, 6.406], [2.071, 10.156, 7.323], [5.714, 8.797, 8.978], [7.937, 3.423, 7.398], [10.057, 2.771, 10.525], [8.584, 0.428, 7.648], [2.565, 1.222, 10.546], [3.902, 3.816, 10.331], [0.946, 6.773, 11.893], [6.418, 3.913, 7.221], [10.377, 4.962, 6.687], [2.784, 7.264, 5.796], [4.704, 7.448, 10.849], [10.242, 7.862, 11.964], [7.592, 2.778, 11.415], [2.441, 4.657, 17.966], [0.256, 6.779, 9.018], [2.563, 1.209, 13.563], [7.727, 7.174, 11.412], [2.973, 2.084, 7.1], [9.513, 7.763, 9.491], [0.846, 8.879, 5.454], [8.86, 4.932, 11.361], [8.918, 4.305, 6.443], [1.298, 8.848, 18.501], [3.584, 0.321, 24.482], [10.203, 7.319, 23.019], [6.07, 2.07, 22.719], [6.634, 3.597, 18.435], [6.067, 5.568, 22.726], [1.451, 9.562, 17.065], [10.035, 7.216, 20.928], [10.396, 2.033, 18.43], [4.858, 9.093, 18.51], [3.022, 1.68, 16.827], [0.818, 9.067, 22.726], [5.762, 5.557, 18.464], [0.816, 5.57, 22.732], [8.894, 8.884, 20.417], [7.438, 8.829, 17.285], [2.29, 2.07, 24.111], [4.028, 2.229, 20.427], [8.832, 3.818, 24.487], [8.793, 2.074, 22.523], [7.269, 9.792, 19.876], [9.405, 0.848, 15.932], [3.546, 2.076, 22.527], [4.67, 0.314, 20.864], [10.203, 3.819, 23.016], [9.298, 2.016, 20.102], [5.486, 0.415, 16.55], [9.112, 2.823, 16.784], [6.364, 0.189, 18.323], [6.068, 9.068, 22.723], [9.84, 0.251, 20.823], [7.844, 1.729, 18.634], [3.544, 9.067, 22.53], [3.581, 3.819, 24.485], [8.79, 5.568, 22.53], [2.289, 5.568, 24.115], [1.727, 2.754, 17.788], [7.44, 4.237, 20.306], [6.043, 7.41, 17.309], [2.289, 9.068, 24.114], [3.953, 9.054, 20.351], [8.832, 0.322, 24.477], [8.83, 7.319, 24.489], [7.538, 9.067, 24.111], [7.662, 6.934, 20.021], [10.206, 0.319, 23.01], [6.391, 3.818, 24.536], [3.541, 5.568, 22.529], [7.54, 2.07, 24.107], [3.58, 7.318, 24.484], [4.956, 0.32, 23.012], [6.393, 0.321, 24.536], [1.141, 3.817, 24.542], [9.234, 5.478, 20.132], [7.538, 5.568, 24.114], [10.024, 9.249, 14.536], [6.066, 5.748, 20.47], [1.143, 0.32, 24.537], [1.14, 7.321, 24.546], [6.39, 7.32, 24.539], [4.85, 7.328, 20.868], [2.324, 2.35, 19.651], [4.798, 8.062, 15.941], [4.952, 3.819, 23.011], [8.792, 9.065, 22.528], [5.338, 2.001, 18.875], [0.157, 5.595, 18.723], [0.818, 2.071, 22.723], [4.953, 7.317, 23.013], [10.169, 8.847, 18.745], [6.741, 4.389, 14.833], [2.142, 9.45, 19.734], [10.051, 3.738, 20.841], [1.848, 5.769, 15.767], [9.537, 8.775, 16.62], [10.264, 5.441, 14.914], [4.877, 3.988, 20.838], [3.49, 0.295, 14.528], [4.674, 2.122, 15.44], [3.579, 9.87, 16.43], [1.359, 5.926, 17.536], [2.997, 0.827, 12.041], [9.893, 0.366, 14.338], [10.218, 6.835, 16.527], [6.733, 3.043, 16.502], [5.91, 7.437, 14.137], [8.813, 6.323, 13.709], [6.608, 5.414, 13.012], [4.752, 4.325, 15.317], [8.538, 4.241, 18.1], [0.409, 3.601, 16.39], [6.831, 9.108, 13.442], [6.766, 6.288, 15.801], [3.003, 4.889, 14.259], [8.702, 3.869, 15.065]]}, "structure_after_r2SCAN": {"cell_angstrom": [10.5, 10.5, 30.0], "elements": "Si Si O O Si O O Si O Si Si Si O O O O Si Si O O O O Si O O O O O Si O Si O O O O O Si O Si O Si O O O O O O O O O Si O Si Si Si Si O Si O O O O O Si Si O O O O O O Si O Hf O Hf O O O O O O O O O Hf O Hf Hf O O O O O O Hf Hf O Hf Hf O O O O O O Hf Hf O Hf Hf Hf O O Hf O Hf O O Hf O Hf O O Hf Hf O Hf O O O O O O Hf O O O O Hf O Hf O O O Lu Lu O O Lu Lu V O V O O Lu O O O O O O O Lu O", "tags": "0110000100011010001011010101101001010110101110000001011100011110110101012221211111212112122112121111211222211121222122222222121122211122112211111111111111111111111111", "positions_angstrom": [[4.136, 7.156, 6.653], [7.485, 10.17, 12.42], [8.389, 9.548, 11.211], [8.192, 3.64, 8.971], [0.783, 10.255, 6.305], [3.46, 0.611, 9.337], [5.888, 6.121, 8.871], [3.716, 6.628, 11.809], [10.328, 5.417, 8.25], [1.398, 2.364, 6.798], [1.23, 7.497, 6.224], [6.239, 2.255, 11.994], [1.098, 5.527, 12.998], [1.045, 3.868, 6.374], [2.608, 2.824, 10.376], [9.166, 0.664, 9.17], [3.33, 0.616, 7.729], [4.938, 7.411, 9.268], [5.086, 2.944, 11.073], [4.761, 0.127, 7.19], [8.622, 0.624, 13.205], [3.032, 2.592, 13.927], [5.347, 4.935, 7.849], [1.004, 0.886, 13.775], [4.253, 4.158, 8.759], [4.245, 6.462, 13.318], [7.31, 9.97, 7.406], [1.025, 6.212, 10.305], [8.974, 8.07, 10.997], [4.71, 5.647, 6.534], [8.692, 3.549, 10.503], [0.608, 2.029, 8.179], [0.932, 1.259, 5.669], [1.05, 0.647, 10.357], [3.703, 7.352, 8.212], [3.565, 5.096, 11.235], [5.804, 9.42, 7.474], [6.121, 2.577, 13.582], [8.081, 5.826, 12.358], [8.168, 1.87, 7.024], [10.463, 1.52, 9.563], [9.794, 10.191, 6.901], [2.134, 7.139, 18.133], [6.319, 0.639, 11.832], [2.379, 7.514, 11.939], [0.265, 6.257, 5.781], [1.03, 7.616, 7.853], [5.348, 8.243, 6.406], [2.071, 10.156, 7.323], [5.714, 8.797, 8.978], [7.937, 3.423, 7.398], [10.09, 2.757, 10.516], [8.584, 0.428, 7.648], [2.562, 1.198, 10.538], [3.914, 3.78, 10.322], [0.98, 6.688, 11.873], [6.418, 3.913, 7.221], [10.377, 4.962, 6.687], [2.784, 7.264, 5.796], [4.692, 7.44, 10.843], [10.254, 7.748, 11.96], [7.628, 2.781, 11.403], [2.56, 4.412, 17.855], [0.256, 6.779, 9.018], [2.625, 1.073, 13.532], [7.721, 7.134, 11.462], [2.973, 2.084, 7.1], [9.496, 7.712, 9.498], [0.846, 8.879, 5.454], [8.927, 4.932, 11.296], [8.918, 4.305, 6.443], [1.376, 8.607, 18.336], [3.671, 0.018, 24.314], [10.29, 7.016, 22.851], [6.157, 1.766, 22.551], [6.678, 3.303, 18.359], [6.154, 5.265, 22.558], [1.518, 9.31, 16.893], [10.105, 6.917, 20.76], [10.482, 1.788, 18.306], [4.961, 8.852, 18.378], [3.112, 1.436, 16.752], [0.905, 8.764, 22.558], [5.83, 5.289, 18.325], [0.903, 5.267, 22.564], [8.984, 8.588, 20.259], [7.517, 8.618, 17.173], [2.378, 1.767, 23.943], [4.103, 1.93, 20.272], [8.919, 3.515, 24.319], [8.88, 1.771, 22.355], [7.373, 9.551, 19.757], [9.452, 0.664, 15.86], [3.633, 1.773, 22.359], [4.742, 0.012, 20.713], [10.29, 3.516, 22.848], [9.385, 1.712, 19.967], [5.588, 0.19, 16.414], [9.182, 2.626, 16.7], [6.505, -0.099, 18.16], [6.155, 8.765, 22.555], [9.949, -0.048, 20.675], [7.938, 1.484, 18.482], [3.631, 8.764, 22.362], [3.668, 3.515, 24.317], [8.877, 5.265, 22.362], [2.376, 5.265, 23.947], [1.806, 2.52, 17.68], [7.496, 3.963, 20.2], [6.118, 7.171, 17.231], [2.376, 8.764, 23.946], [4.012, 8.772, 20.196], [8.919, 0.018, 24.309], [8.918, 7.016, 24.321], [7.625, 8.764, 23.943], [7.726, 6.661, 19.842], [10.293, 0.016, 22.842], [6.478, 3.514, 24.368], [3.628, 5.265, 22.361], [7.627, 1.767, 23.939], [3.668, 7.015, 24.316], [5.043, 0.016, 22.844], [6.48, 0.018, 24.368], [1.228, 3.514, 24.374], [9.293, 5.169, 19.951], [7.625, 5.264, 23.946], [10.047, 9.11, 14.393], [6.127, 5.478, 20.317], [1.23, 0.017, 24.369], [1.228, 7.018, 24.378], [6.477, 7.016, 24.371], [4.928, 7.056, 20.705], [2.394, 2.118, 19.538], [4.9, 7.855, 15.851], [5.04, 3.515, 22.843], [8.879, 8.762, 22.36], [5.421, 1.698, 18.737], [0.259, 5.323, 18.584], [0.905, 1.768, 22.555], [5.04, 7.014, 22.845], [10.251, 8.598, 18.586], [6.818, 4.247, 14.77], [2.222, 9.241, 19.552], [10.124, 3.446, 20.681], [1.94, 5.544, 15.652], [9.622, 8.534, 16.468], [10.349, 5.218, 14.825], [4.967, 3.683, 20.655], [3.565, 0.122, 14.438], [4.791, 1.942, 15.38], [3.672, 9.66, 16.319], [1.469, 5.664, 17.422], [3.029, 0.745, 11.997], [9.941, 0.238, 14.262], [10.306, 6.614, 16.413], [6.79, 2.851, 16.406], [6.049, 7.343, 14.058], [8.846, 6.203, 13.704], [6.66, 5.276, 12.952], [4.839, 4.177, 15.274], [8.604, 4.016, 18.034], [0.478, 3.417, 16.32], [6.888, 9.111, 13.442], [6.871, 6.125, 15.714], [3.144, 4.737, 14.163], [8.766, 3.673, 14.982]]}, "run_times": ["melt and quench of 2 cells with the learned potential PET-MAD, 64 runs (166 atoms): 2,154 to 5,784 s each on 4 vCPUs (AMD EPYC, Intel Xeon).", "r²SCAN relaxation, 128 runs (166 atoms): 105 to 1,331 s each on 16 vCPUs (AMD EPYC, Intel Xeon).", "HSE06 single point, 4 runs (166 atoms): 448 to 877 s each on 16 vCPUs (AMD EPYC, Intel Xeon)."]}